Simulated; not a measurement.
{"formula": "ScMn2GeC", "space_group": "Cmcm", "property": "electric field gradients and quadrupole couplings", "method": {"name": "r²SCAN", "program": "dft", "known_error": "In our tests on 74 crystals, none a known magnet or with a U, 83 quadrupole couplings lay typically 10% from the measured ones, but small ones can be far off, and in four salts with nearly degenerate d orbitals Fe's Mössbauer splittings were mostly 1.6 to 3 times too large."}, "notes": ["The gradients are for atoms at rest. Vzz is the tensor's principal value of largest size. A coupling is the size of eQVzz/h, for the isotope's tabulated quadrupole moment Q (Stone, IAEA, INDC(NDS)-0833, 2021).", "The gradients are those of the magnetic state, whose order, uneven filling of the orbitals or slight distortion can give a site a gradient or an asymmetry that the structure's symmetry forbids. Where it makes a site's atoms differ, the largest is given. An NQR line leaves out the hyperfine field of that order, which would split it.", "The remaining notes are on the crystal's structure and ground state.", "r²SCAN can give a metal moments that are too large, or that the real one lacks, and can choose the wrong order."], "caution": "Some of these results are doubtful; see the notes after them.", "structure": {"cell": {"a": 3.294, "b": 11.737, "c": 7.133}, "sites": [["Sc", "4c", 0, 0.4746, 0.25], ["Mn", "8f", 0, 0.1548, 0.0494], ["Ge", "4c", 0, 0.75, 0.25], ["C", "4a", 0, 0, 0]], "relaxed_in": "r²SCAN", "starting_structure": "a calculated one from the Alexandria database"}, "values": {"sites": {"Sc": {"Vzz_1e21_V_per_m2": 4.42, "asymmetry": 0.22, "Vzz_axis": "along b", "isotope": "45Sc", "quadrupole_coupling_size_MHz": 23.5, "highest_NQR_line_MHz": 5.02}, "Mn": {"Vzz_1e21_V_per_m2": -6.32, "asymmetry": 0.91, "isotope": "55Mn", "quadrupole_coupling_size_MHz": 50.4, "highest_NQR_line_MHz": 13.5}, "Ge": {"Vzz_1e21_V_per_m2": -9.2, "asymmetry": 0.17, "isotope": "73Ge", "quadrupole_coupling_size_MHz": 43.6, "highest_NQR_line_MHz": 7.25}, "C": {"Vzz_1e21_V_per_m2": -2.12, "asymmetry": 0.04}}}, "ground_state": {"method": "r²SCAN", "program": "dft", "energy_above_hull_meV_per_atom": 94, "magnetic_order": "antiferromagnetic"}, "notes_on_the_results": {"notes": ["At Mn, Ge and C, a coarser mesh of k-points may change the gradient by up to a quarter, or by 0.04 × 10²¹ V/m² where it is small.", "Where the asymmetry is near 1, Vzz's sign and axis say little."]}, "run_times": {"this_property": ["r²SCAN single point with electric field gradients, 2 runs (20 atoms, spin-polarised): 61 s (300 k-points) and 1.8 min (672 k-points) on 16 vCPUs (AMD EPYC)."]}}